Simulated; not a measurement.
{"formula": "PdCu3", "space_group": "Pm-3m", "property": "Bader charges", "method": {"name": "r²SCAN, with Bader's analysis of the density", "program": "our DFT code", "known_error": "In our tests on over 100 crystals, our DFT code's and VASP's mean charges of an element differed by 0.01 e in the median, and by about 0.3 e at most, in perchlorates, where our DFT code's match a calculation with all the electrons."}, "notes": ["A Bader charge is not an oxidation state: in a salt it's usually smaller, and in an alloy it also counts how the atoms share the space.", "Our own script averages the atoms' charges, and gives any maximum of the density on a bond between two like atoms of a non-metal or metalloid to those atoms.", "Electrons between the atoms, as in an electride, count as an atom's unless the density has a maximum there."], "values": {"mean_charges_e": {"Pd": -0.4, "Cu": 0.13}, "mean_basin_volumes_Å3": {"Pd": 15.6, "Cu": 11.3}}, "structure": {"cell": {"a": 3.673}, "sites": [["Pd", "1a", 0, 0, 0], ["Cu", "3c", 0, 0.5, 0.5]], "relaxed_in": "r²SCAN", "starting_structure": "a measured one from the Crystallography Open Database"}, "ground_state": {"method": "r²SCAN", "program": "our DFT code", "energy_above_hull_meV_per_atom": 0, "magnetic_order": "none"}, "run_times": {"this_property": ["Our DFT code, r²SCAN single point with Bader charges (4 atoms, 4,394 k-points): 25 s on 4 vCPUs (Intel Xeon)."]}}